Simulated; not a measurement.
{"formula": "CdS", "space_group": "Fm-3m", "property": "point defect", "of": {"defect": "Li on Cd's site"}, "method": {"name": "r²SCAN supercell at one k-point, searched from several starting structures in PBEsol, corrected for its size, and set against HSE06's band edges", "program": "VASP 6.6.1, with our DFT code for the band edges and the permittivity, and pydefect 0.10.1 for the correction", "known_error": "Twenty-four acceptors' levels were 0.26 eV from measured ones on average, and mostly too deep; formation energies were 0.5 eV off for Schottky and Frenkel pairs, nearly all in halides, and a like calculation of neutral oxygen vacancies was 0.8 eV off."}, "notes": ["Charges from +1 to −1 were calculated, in a supercell of 54 atoms whose images lie 11.6 Å apart. There, at one mean-value k-point, away from Γ, VASP relaxed nine defect structures with PBEsol, and then, with r²SCAN, the best at each charge that the defect held. A relaxation stops, often at its first step in the second functional, once it is predicted to gain under 4 meV more in the first or 8 meV in the second, and that gain is counted. One that runs out of steps may have up to 50 meV left. The size correction (after Kumagai and Oba) uses a static permittivity of 29.", "This Li has no valence electron left to give once the defect's charge is −1, so at +1 the further holes are on the host's atoms. Only the nearest neighbours are listed, so longer bonds may be left out.", "The remaining notes are on the crystal's structure and ground state.", "A real form can lie above another if it is made at high pressure or temperature. DFT can also misrank two forms, as r²SCAN puts rutile above anatase, and hcp Co above bcc."], "caution": "The crystal's structure or ground state is in some doubt; see the notes after the results.", "values": {"host_band_gap_eV": 1.24, "stable_charges": [1, -1], "transition_levels": [{"charges": "+1/-1", "above_valence_band_eV": 0.25, "below_conduction_band_eV": 0.98}], "formation_energy_with_fermi_level_at_valence_band_top_eV": {"+1": 0.53, "-1": 1.03}, "formation_energy_with_fermi_level_in_mid_gap_eV": 0.42, "growth_for_these_energies": {"favours_the_defect": "most", "chemical_potentials_from_elements_at_0_K_eV": {"Li": -2.26, "Cd": -1.45}, "in_equilibrium_with": ["solid CdS₂ from the Materials Project", "solid Li₂S from the Materials Project"]}}, "structure": {"cell": {"a": 5.453}, "sites": [["Cd", "4a", 0, 0, 0], ["S", "4b", 0.5, 0.5, 0.5]], "relaxed_in": "r²SCAN", "starting_structure": "a calculated one from the Materials Project"}, "ground_state": {"method": "r²SCAN", "program": "our DFT code", "energy_above_hull_meV_per_atom": 80, "magnetic_order": "none"}, "notes_on_the_results": {"notes": ["Aligned by the mean electrostatic potential, HSE06's valence-band top lies 0.37 eV below r²SCAN's, and its conduction-band bottom 0.14 eV above r²SCAN's, whose gap is 0.72 eV with the supercell's settings. Unless it is said below, a deep level stays put while those edges move, so its depth changes by that edge's shift.", "The level (+1/−1) takes more than one electron at once (negative U), and there the charge 0 lies 0.24 eV higher by a hydrogen-like estimate.", "At a charge of −1, it has 6 S at 2.72 to 2.77 Å, where Cd had 6 S at 2.73 Å. At a charge of +1, it has 6 S at 2.44 to 2.95 Å, where Cd had 6 S at 2.73 Å, and lies 0.5 Å off the site, and 2 S atoms have moved 0.9 Å towards the defect's site, and two S have formed a bond of 2.14 Å.", "With the Fermi level less than 0.20 eV below the conduction-band bottom its energy is below zero, so it would form until it had pushed the Fermi level back.", "The remaining notes are on the crystal's structure and ground state.", "The crystal lies 80 meV per atom above another structure of this formula, a measured one (COD 1011054) in space group P6_3mc.", "At its size, the gap in r²SCAN is typically 20 to 40% too narrow, by our tests, and can be under half the real one."]}, "run_times": {"this_property": ["Our DFT code, r²SCAN single point (2 atoms, 6×6×6 k-mesh): 4 s on 4 vCPUs (Intel Xeon Platinum 8259CL).", "Our DFT code, HSE06 single point with band energies (2 atoms, 7×7×7 k-mesh, bands at 3 k-points): 32 s on 16 vCPUs (AMD EPYC).", "Our DFT code, r²SCAN single point with band energies (2 atoms, 432 k-points, bands at 4 k-points): 4 s on 4 vCPUs (AMD EPYC).", "Our DFT code, r²SCAN DFPT Γ-point phonons, permittivity and Born charges with their ground state (2 atoms, 7×7×7 k-mesh, further k-points of its own for the field's response): 11 s on 4 vCPUs (AMD EPYC).", "pydefect, finite-size charge corrections, 12 runs: 2 to 3 s each on 4 vCPUs (AMD EPYC), summing to 28 s.", "Its runs, timed or not, include those on the perfect crystal, and any on an element, but not those behind its hull of competing phases."]}}